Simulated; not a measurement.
{"formula": "YSbO4", "space_group": "I4_1/a", "property": "refractive index and optical absorption", "method": {"name": "r²SCAN by independent particles, moved to HSE06's gap, without excitons, local fields, phonons or spin–orbit coupling", "program": "dft", "known_error": "In our tests on 54 crystals with direct gaps over 1.2 eV, it missed the refractive index measured below the gap by 3% on average, while Abbe numbers were about a quarter too high, and absorption near the edge was often only half the measured."}, "notes": ["The remaining notes are on the crystal's structure and ground state.", "The gap in r²SCAN is typically 20 to 30% too narrow, by our tests."], "caution": "The crystal's structure or ground state is in some doubt; see the notes after the results.", "structure": {"origin_choice": 2, "cell": {"a": 5.212, "c": 11.11}, "sites": [["Y", "4a", 0, 0.25, 0.125], ["Sb", "4b", 0, 0.25, 0.625], ["O", "16f", 0.1805, 0.0034, 0.2864]], "relaxed_in": "r²SCAN", "starting_structure": "a calculated one from the Alexandria database"}, "values": {"refractive_index_at_long_wavelengths": 1.95, "electronic_permittivity": 3.82, "refractive_index_at_589_nm": 1.99, "refractive_index_at_589_nm_by_polarisation": {"across c": 2.0, "along c": 1.96}, "birefringence_at_long_wavelengths": 0.04, "birefringence_at_589_nm": 0.042, "abbe_number": 36, "onset_of_direct_absorption_at_1_per_μm_eV": 4.45, "onset_above_band_gap_eV": 0.02, "onset_of_direct_absorption_at_10_per_μm_eV": 5.03, "direct_absorption_at_589_nm_per_μm": 0, "efficiency_of_an_ideal_solar_cell_0.5_μm_thick_by_direct_absorption_percent": 0.0}, "ground_state": {"method": "r²SCAN", "program": "dft", "energy_above_hull_meV_per_atom": 55, "magnetic_order": "none"}, "notes_on_the_results": {"notes": ["Every transition is moved up by 1.11 eV, which makes the least direct gap 4.44 eV, as in HSE06. That is also its band gap, to within 0.02 eV.", "The transition across r²SCAN's least direct gap, at Γ, is allowed: its Kane energy 2|p|²/m is 4.75 eV, as a mean over polarisations (4.4 across c and 5.4 along c). That is summed over the 3 transitions within about 0.03 eV of the lowest.", "The polarisations' onsets lie close together: their spread, from where one reaches 1 per μm to where all do, is 0.01 eV.", "Up to 11 eV, the mean ε₂, smoothed by 0.1 eV, has peaks of 2.4 at 6.1 eV, 2.1 at 7.0 eV and 6.8 at 10.1 eV.", "The onsets share the error of HSE06's gap. In our tests on crystals other than halides to which it gave 4 to 6 eV, HSE06 missed 14 measured band gaps by 0.4 eV on average, nearly always too narrow, and 28 edges of absorption by as much, either way.", "The remaining notes are on the crystal's structure and ground state.", "The crystal lies 55 meV per atom above another structure of this formula, one from the Materials Project in space group P-1."]}, "run_times": {"this_property": ["HSE06 single point with band energies (12 atoms, 32 k-points, bands at 3 k-points): 6 s on 16 vCPUs (AMD EPYC).", "r²SCAN single point with independent-particle optics (12 atoms, 128 k-points, 95 bands, k·p interpolation between the k-points): 46 s on 4 vCPUs (Intel Xeon).", "r²SCAN single point with independent-particle optics (12 atoms, 128 k-points, 1 k-point for the optics, 29 empty bands): 15 s on 4 vCPUs (Intel Xeon).", "Together these used 5.7 vCPU-minutes."]}}